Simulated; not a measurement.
{"formula": "VTe2", "space_group": "R-3m", "property": "one free layer's structure and bands, and the energy to peel it off the crystal", "method": {"name": "r²SCAN+rVV10, with HSE06 for the gap that is marked so", "program": "dft", "known_error": "Layers with moments or a Hubbard U are all but untested against measurement, and in our tests of r²SCAN+rVV10 on others its exfoliation energies lay within the wide scatter of measurements for three crystals and 35% under the one measurement for a fourth, the gaps of 11 monolayers were on average a fifth narrower than tunnelling spectra give on a substrate (which itself narrows them), and the ionisation energies of three dichalcogenides were within 0.15 eV of the usual values on a substrate, so that with the narrow gaps their affinities came out 0.4 to 0.6 eV too large, while wide-gap BN's ionisation energy was 1.5 eV too small. Those tests were all without HSE06."}, "notes": ["The layer's other figures leave out spin–orbit coupling.", "The free layer keeps the order of spins that it has within the crystal, though the crystal as a whole is antiferromagnetic, and no other was tried.", "The shortest contact between the crystal's layers is Te–Te.", "The layer was relaxed with about 14 Å of vacuum between its images, keeping its symmetry, and wasn't tested for distortions or unstable vibrations. Its cell is converged to about 0.3% by its stress, with any steps made between relaxations in fixed cells.", "The space group and the ground state are the bulk crystal's, as are the sizes of the errors in the later notes, though their warnings about the method hold for the layer too.", "The remaining notes are on the crystal's structure and ground state.", "r²SCAN+rVV10 can give a metal moments that are too large, or that the real one lacks, and can choose the wrong order."], "caution": "Some of these results are doubtful; see the notes after them.", "values": {"exfoliation_energy_meV_per_Å2": 21.2, "exfoliation_energy_meV_per_atom": 80, "exfoliation_energy_from_a_better_stacking_meV_per_Å2": 21.6, "layer_band_gap_eV": 0.35, "layer_gap_is_direct": false, "layer_least_direct_gap_within_one_spin_eV": 0.48, "layer_valence_top_at": "Γ", "layer_conduction_bottom_at": "K", "layer_band_gap_hse06_eV": 0.61, "layer_band_gap_with_spin_orbit_eV": 0.21, "layer_ionisation_energy_eV": 5.32, "layer_electron_affinity_eV": 4.97, "layer_magnetic_order": "ferromagnetic", "layer_net_moment_μB_per_formula_unit": 1.0, "layer_thickness_between_outermost_nuclei_Å": 3.47, "layer_strain_when_freed_percent": {"least": -0.5, "greatest": -0.4}, "layer_spacing_in_the_crystal_Å": 6.9, "shortest_contact_between_layers_Å": 4.03}, "structure": {"free_layer": {"layer_group_in_its_standard_setting": "p-6m2", "cell": {"a": 3.601, "b": 3.601, "gamma": 120.0}, "columns": ["element", "x", "y", "height_Å", "moment_within_its_sphere_μB"], "atoms": [["V", 0.0, 0.0, 0.0, 1.21], ["Te", 0.6667, 0.3333, -1.734, -0.12], ["Te", 0.6667, 0.3333, 1.734, -0.12]], "relaxed_in": "r²SCAN+rVV10"}, "bulk_crystal": {"cell": {"a": 3.618, "c": 82.852}, "sites": [["V", "6c", 0, 0, 0.0416], ["V", "6c", 0, 0, 0.4583], ["Te", "6c", 0, 0, 0.1041], ["Te", "6c", 0, 0, 0.1458], ["Te", "6c", 0, 0, 0.2708], ["Te", "6c", 0, 0, 0.3125]], "relaxed_in": "r²SCAN+rVV10", "starting_structure": "a calculated one from the Open Quantum Materials Database"}}, "ground_state": {"method": "r²SCAN+rVV10", "program": "dft", "energy_above_hull_meV_per_atom": 138, "magnetic_order": "antiferromagnetic", "kind_of_order_is_decided_in_this_method": false}, "notes_on_the_results": {"notes": ["Those differ slightly, which adds to the error of any difference between the runs, and can by itself fail a check.", "By an estimate from runs of rigid layers, the crystal would gain 0.4 meV/Å² by sliding its layers to another stacking.", "The edges of the layer's gap belong to opposite spins.", "Where the edges lie is less sure than the gap, since other valleys may come close.", "In HSE06, by the DFT code, at the same positions and without spin–orbit coupling, the layer's gap is 0.61 eV. The crystal's gap in HSE06 is 0.05 eV.", "In the DFT code's r²SCAN+rVV10, the layer's gap is 0.21 eV with spin–orbit coupling and 0.35 eV without. The gaps alone don't show whether it has inverted the bands. The run with the coupling was started with the spins along the layer's normal.", "r²SCAN can give a metal moments that the real one lacks, so the layer's may be false, and so may the gap that it has with them.", "The remaining notes are on the crystal's structure and ground state.", "The crystal's relaxation moved far from the starting structure.", "The crystal's relaxation began in space group C222_1 with 12 atoms in the primitive cell, and ended within 0.03 Å of the higher symmetry of space group R-3m.", "The crystal lies 138 meV per atom above another structure of this formula, one built by analogy with a form of MnTe₂, in space group Pa-3.", "Another structure of this formula, one from the Materials Project in space group P-3m1, lies 34 meV per atom below the crystal.", "The magnetic order is undecided, since the lowest states are too close to rank with confidence.", "The ground state's bands, in r²SCAN+rVV10, touch or overlap only slightly, and that functional can close a real gap."]}, "run_times": {"this_property": ["r²SCAN+rVV10 single point, 6 runs (spin-polarised): from 14 s (3 atoms, 225 k-points, cell with vacuum) to 2.5 min (12 atoms, 675 k-points) on 16 vCPUs (AMD EPYC), summing to 11 min.", "r²SCAN+rVV10 single point, 2 runs (3 atoms, spin-polarised, cell with vacuum): 11 s (81 k-points) and 27 s (225 k-points) on 4 vCPUs (AMD EPYC).", "r²SCAN+rVV10 relaxation in a fixed cell, 6 runs (3 atoms, 225 k-points, spin-polarised, cell with vacuum, 4 steps): 19 to 23 s each on 4 vCPUs (AMD EPYC), summing to 2.0 min.", "r²SCAN+rVV10 single point with band energies, 5 runs (3 atoms, spin-polarised, cell with vacuum): from 11 s (81 k-points, bands at 19 k-points) to 32 s (81 k-points, bands at 76 k-points) on 4 vCPUs (AMD EPYC), summing to 1.7 min.", "HSE06 single point with band energies (3 atoms, 72 k-points, bands at 2 k-points, spin-polarised, cell with vacuum): 36 s on 16 vCPUs (AMD EPYC).", "HSE06 single point with band energies, 3 runs (12 atoms, 64 k-points, spin-polarised): from 8.1 min (bands at 8 k-points) to 9.4 min (bands at 7 k-points) on 32 vCPUs (AMD EPYC), summing to 27 min.", "PBEsol+U single point (3 atoms, 16 k-points, spin-polarised, cell with vacuum): 5 s on 4 vCPUs (AMD EPYC).", "PBEsol+U search for the lowest filling of the orbitals, 2 runs (16 k-points, spin-polarised, light settings): 32 s (3 atoms, cell with vacuum) and 8.7 min (12 atoms) on 4 vCPUs (AMD EPYC).", "PBEsol+U single point, 7 runs (16 k-points, spin-polarised): from 5 s (3 atoms, cell with vacuum) to 52 s (12 atoms) on 4 vCPUs (AMD EPYC), summing to 3.3 min.", "HSE06 single point (3 atoms, 72 k-points, spin-polarised, cell with vacuum): 21 s on 16 vCPUs (AMD EPYC).", "HSE06 single point (12 atoms, 64 k-points, spin-polarised): 1.9 min on 32 vCPUs (AMD EPYC).", "r²SCAN+rVV10+SOC single point with band energies (3 atoms, 98 k-points, bands at 15 k-points, cell with vacuum): 19 s on 4 vCPUs (AMD EPYC).", "r²SCAN+rVV10+SOC single point with band energies (3 atoms, 98 k-points, with a search for the band edges over many further k-points, cell with vacuum): 8 s on 16 vCPUs (AMD EPYC).", "Together these used 20 vCPU-hours."]}}